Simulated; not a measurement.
{"formula": "La3CoGaS7", "space_group": "P6_3", "property": "magnetic ordering temperature, exchange couplings and magnons", "method": {"name": "r²SCAN linear response, with a classical Monte Carlo", "program": "The DFT code and UppASD 6.0.2", "known_error": "On insulators it came within a fifth of the measured ordering temperature for 10 of 16 in our first test, but within a quarter for only 3 of 11 in a second, where it gave 0.5 to 5 times the measured one."}, "notes": ["These values belong to the calculated collinear order, which may well not be the real one, and another order would have others.", "The spins are turned slightly, with all the electrons free to relax, and the energy is mapped on E = −Σ J e·e over pairs of unit vectors, so a positive J favours parallel spins.", "The response is on a k-mesh of 30 points, with 492 empty bands and a smearing of 0.05 eV.", "The model leaves out anisotropy, which can hold a collinear order against a small gain.", "The Curie–Weiss temperature is much rougher than an ordering temperature, and can have the wrong sign where couplings compete.", "A coupling's neighbours are the number of such pairs that an atom of its first site has, on average.", "With the same couplings, quantum spins S would have mean-field and Curie–Weiss temperatures (S + 1)/S times as large as these classical ones.", "The remaining notes are on the crystal's structure and ground state.", "r²SCAN can choose the wrong magnetic order, or give one to a crystal that really has none."], "caution": "Some of these results are doubtful; see the notes after them.", "values": {"neel_temperature_K": null, "mean_field_temperature_K": 46, "curie_weiss_temperature_K": -58, "model_keeps_the_order": false, "magnon_bandwidth_meV": null, "mean_spins_with_what_they_induce_μB": {"Co": 2.96}, "chief_couplings": [{"pair": "Co–Co", "distance_Å": 3.04, "neighbours": 2, "spins": "opposed", "J_meV": -6.28}, {"pair": "Co–Co", "distance_Å": 6.09, "neighbours": 2, "spins": "parallel", "J_meV": -0.66}, {"pair": "Co–Co", "distance_Å": 9.13, "neighbours": 2, "spins": "opposed", "J_meV": -0.45}, {"pair": "Co–Co", "distance_Å": 10.63, "neighbours": 12, "spins": "33% opposed", "J_meV": -0.03}]}, "structure": {"cell": {"a": 10.185, "c": 6.088}, "sites": [["La", "6c", 0.143, 0.3736, 0], ["Co", "2a", 0, 0, 0.2938], ["Ga", "2b", "1/3", "2/3", 0.4202], ["S", "2b", "1/3", "2/3", 0.7873], ["S", "6c", 0.0882, 0.2261, 0.553], ["S", "6c", 0.098, 0.5788, 0.2744]], "relaxed_in": "r²SCAN", "starting_structure": "a measured one from the Crystallography Open Database"}, "ground_state": {"method": "r²SCAN", "program": "dft", "energy_above_hull_meV_per_atom": 3, "magnetic_order": "antiferromagnetic", "kind_of_order_is_decided_in_this_method": false}, "notes_on_the_results": {"notes": ["In this calculation it is an insulator.", "All of one atom's couplings add up to: Co +12.0 meV. In such a sum each counts as positive where it favours this order. The model fades them out between 7 and 14 Å, and each sum is of the faded ones, though the chief couplings are given whole. In the model, parallel spins lie 13 meV per spin above this order, with the structure held.", "Cooled in UppASD, the model ends in a spiral or canted state, 0.01 meV per spin below this order. That gain is 0.1% of the cooled state's energy. In that state the Co–Co pairs at 10.19 Å that are opposed in this order have a mean cosine of +0.98, and the Co–Co pairs at 10.63 Å that are parallel in this order have a mean cosine of −0.98.", "In a classical Monte Carlo (UppASD) the cooled state orders at 2.7 K, against 46 K in mean field. Since that state isn't the collinear order that was calculated, only the mean-field figure, which is nearly the same for both, is given as a value. Its couplings of over a twentieth of the strongest join the spins only into chains. The Monte Carlo's figure then rests on what little holds the order together, and on the shape of the sample that was simulated, so it isn't given as a value. Whether and where the real crystal orders would also depend on quantum fluctuations and on the anisotropy, which is left out.", "In our tests this response put near neighbours' couplings up to about 4 meV too far in favour of the order that it started from. With couplings as weak as these, that can decide whether the order is stable, and raise its temperature.", "The remaining notes are on the crystal's structure and ground state.", "The magnetic order is undecided, since the states that were compared may fill their orbitals differently.", "In its magnetic order, a distortion shifts atoms by up to 0.04 Å, which is averaged out in the structure that is given.", "Without a U, the gap in r²SCAN of a compound with moments on an open d shell can be several times too narrow."]}, "run_times": {"this_property": ["r²SCAN single point (48 atoms, 18 k-points, spin-polarised, light settings): 28 s on 16 vCPUs (AMD EPYC).", "r²SCAN single point with exchange couplings (48 atoms, 30 k-points, spin-polarised): 16 min on 32 vCPUs (AMD EPYC).", "UppASD, classical Heisenberg Monte Carlo temperature scan with the model's ground state and spin waves (4 spins and 100 couplings per cell, supercells of some thousands of spins): 30 s on 16 vCPUs (AMD EPYC).", "Together these used 8.6 vCPU-hours."]}}